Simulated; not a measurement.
{"formula": "YbZrSi2O7", "space_group": "C2", "property": "orbital make-up of the electronic states", "method": {"name": "r²SCAN, with Löwdin's projections of the states", "program": "our DFT code", "known_error": "In our tests on 61 crystals, our DFT code and VASP agreed within 0.05 eV on a centre and 1 point on a share nine times in ten, but another choice of orbitals often changes a share by 10 to 60% of itself, and typically moves a centre by 0.1 eV, or by 0.3 for an early metal's d and 0.7 for a metal's p."}, "notes": ["Our DFT code projects the states on free atoms' orbitals, made orthogonal by Löwdin's method, and our own script averages over energy, so counts and shares are approximate.", "A shell's centre is the mean energy of the middle 80% of its filled states, over all its element's atoms, and its marks are the means around their 10% and 90% points. Its count includes its share of the bonds, so a formally empty shell has one too.", "What a shell has below the lowest energy that is counted, as in the 2s bands of N, O and F, is left out, so its count can be short.", "Energies are from the valence-band top, and states are counted down to −12 eV. A shell may have gaps between its marks, so its centre is a mean and needn't be a level. Weight in a distant band can pull a mark far out, and the centre too.", "The shares of the highest filled and the lowest empty state are means over any states that are degenerate with them. Those within 0.3 eV can differ, since a flatter band nearby can outweigh that state.", "The rest of the states lies in shells that aren't named, such as most elements' outer s, or in no orbital, as between the atoms. Most metals' empty p shells aren't projected on, so their neighbours' counts and shares take in part of that weight.", "The d shell of Yb is wide enough to take in part of the neighbours' states, so its weight in the filled states can be too high.", "These states are calculated without spin–orbit coupling, which would split Yb 4f, and could mix or swap the make-up of the band edges.", "The remaining notes are on the crystal's structure and ground state.", "r²SCAN binds trivalent Yb too weakly, by about 0.6 eV for each Yb atom beyond its usual error, and divalent YbCl₂ by 0.4, in our tests against measurement.", "r²SCAN puts ytterbium's filled 4f states too high, so the real gap may be much wider than r²SCAN's.", "The ground state's two gaps alone don't show whether spin–orbit coupling has inverted the bands.", "With spin–orbit coupling a gap in r²SCAN is usually too narrow, unless the bands are inverted, so it needn't be nearer the real one than the gap without."], "values": {"filled_shells": {"Yb 5d": {"electrons_per_atom": 0.8, "centre_eV": -7.28, "lower_mark_eV": -9.4, "upper_mark_eV": -5.4}, "Yb 4f": {"electrons_per_atom": 13.8, "centre_eV": -0.07, "lower_mark_eV": -0.2, "upper_mark_eV": 0.0}, "Zr 4d": {"electrons_per_atom": 1.7, "centre_eV": -7.72, "lower_mark_eV": -9.8, "upper_mark_eV": -3.4}, "Si 3p": {"electrons_per_atom": 0.8, "centre_eV": -8.7, "lower_mark_eV": -9.7, "upper_mark_eV": -6.7}, "O 2p": {"electrons_per_atom": 4.9, "centre_eV": -7.01, "lower_mark_eV": -9.4, "upper_mark_eV": -5.3}}, "shares_within_0.3_eV_of_the_valence_band_top_percent": {"Yb 4f": 98, "Zr 4d": 1, "O 2p": 1}, "shares_within_0.3_eV_of_the_conduction_band_bottom_percent": {"Zr 4d": 75, "O 2p": 10, "Yb 4f": 4, "Yb 5d": 3, "Si 3p": 2, "the rest": 5}, "shares_of_the_highest_filled_state_percent": {"Yb 4f": 99, "O 2p": 1}, "shares_of_the_lowest_empty_state_percent": {"Zr 4d": 72, "Yb 5d": 10, "O 2p": 9, "Yb 4f": 6, "Si 3p": 1, "the rest": 4}}, "structure": {"cell": {"a": 6.833, "b": 8.719, "c": 4.713, "beta": 101.42}, "sites": [["Yb", "2a", 0, 0, 0], ["Zr", "2a", 0, 0.6115, 0], ["Si", "4c", 0.2137, 0.2894, 0.4165], ["O", "2b", 0, 0.2404, 0.5], ["O", "4c", 0.124, 0.7949, 0.2832], ["O", "4c", 0.1961, 0.4492, 0.2348], ["O", "4c", 0.237, 0.6492, 0.7873]], "relaxed_in": "r²SCAN", "starting_structure": "a calculated one from the Alexandria database"}, "ground_state": {"method": "r²SCAN", "program": "our DFT code", "energy_above_hull_meV_per_atom": 12, "magnetic_order": "none"}, "run_times": {"this_property": ["Our DFT code, r²SCAN single point with density of states (11 atoms, 252 k-points, 1,452-point k-mesh for the density of states): 55 s on 16 vCPUs (Intel Xeon)."]}}